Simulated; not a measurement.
{"formula": "CoI2", "space_group": "P-3m1", "property": "the band gap in LAK, TASK, mTASK or HLE17, semilocal stand-ins for a hybrid", "method": {"name": "a meta-GGA made for gaps, starting from the crystal as relaxed in r²SCAN+U+rVV10 (U = 2.3 eV on Co)", "program": "VASP 6.6.1", "settings": {"functional": "mTASK"}, "run_in": "mTASK", "in_general": "Each meta-GGA is self-consistent on the ground state's structure and magnetic order, without spin–orbit coupling. In our tests against measured gaps, mean errors for s–p semiconductors and wide-gap insulators were: TASK +0.1 and −0.5 eV, mTASK +0.4 and +0.5, LAK −0.2 and −2.4, HLE17 −0.3 and −1.7, and r²SCAN −0.6 and −2.5. All were low for oxides with empty d shells, and TASK averaged −0.7 in oxides and fluorides. VASP gives the levels, and our own scripts find the band edges. Any check in GPAW calls Libxc through a wrapper of our own for LAK and HLE17, and makes some of its PAW files afresh."}, "values": {"band_gap_in_mTASK_in_eV": 2.15, "excess_of_the_least_direct_gap_over_the_band_gap_in_mTASK_in_eV": 0.09}, "structure": {"cell": {"a": 4.039, "c": 6.642}, "sites": [["Co", "1a", 0, 0, 0], ["I", "2d", "1/3", "2/3", 0.2357]], "relaxed_in": "r²SCAN+U+rVV10 (U = 2.3 eV on Co)", "starting_structure": "a calculated one from the Materials Project"}, "notes_on_the_results": {"notes": ["Band gap in mTASK, by VASP, on the structure and in the magnetic order that r²SCAN+U+rVV10 gave: 2.15 eV, indirect. The least direct gap is 2.24 eV. That is in the zone of the magnetic cell, which is twice as large as the crystal's primitive cell and folds its bands. It has no U, but was started by a run in r²SCAN with one, in the ground state's filling of the d orbitals, and kept that filling.", "Band gap in r²SCAN+U+rVV10 itself, by our DFT code in the ground state: 2.00 eV, indirect.", "Moments within atomic spheres in mTASK: Co 2.70 μB (r²SCAN+U+rVV10 has 2.62)."]}, "run_times": {"this_calculation": ["VASP, mTASK ground state and band-edge search, including its r²SCAN+U start (6 atoms, 72 k-points, spin-polarised): 3.1 min on 16 vCPUs (AMD EPYC)."]}}